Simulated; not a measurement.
{"formula": "Ba2YInTe5", "space_group": "Cmc2_1", "property": "dielectric response", "method": {"name": "r²SCAN perturbation theory for the field, and r²SCAN+rVV10 finite displacements for the vibrations, at 0 K", "program": "dft", "known_error": "In our tests against measurements, in r²SCAN, electronic permittivities of main-group and closed-shell compounds were typically 4% too high (65 crystals), and static ones under 20 were 4% off (85, mostly measured at room temperature)."}, "notes": ["In our tests on crystals that have gaps under 1.5 eV and no Pb or Bi, the electronic permittivity was up to 40% off.", "The indices and the reflectance, at normal incidence, hold well below the gap and above the vibrations, and the polarisability is by Clausius and Mossotti's relation. A single permittivity is a mean over directions, and the single index and the reflectance follow from the mean electronic permittivity. The principal indices are listed lowest first, and the birefringence is their spread.", "Tensors have x along a and y in the plane of a and b, and a Born tensor is that of the atom at its site's listed position, with a row for each direction of the field. An element's sites are numbered in the structure's order.", "The listed frequencies are harmonic, at Γ and transverse, with each degenerate set given once. Stability away from Γ wasn't calculated.", "The static permittivity is for a cell that keeps its shape, so it leaves out any part from a piezoelectric strain.", "The values leave out spin–orbit coupling.", "The remaining notes are on the crystal's structure and ground state.", "Without spin–orbit coupling, a narrow gap in r²SCAN+rVV10 of a compound of Sb, Te, Hg or Tl can be too wide as well as too narrow.", "With spin–orbit coupling a gap in r²SCAN+rVV10 is usually too narrow, so it needn't be nearer the real one than the gap without."], "caution": "Some of these results are doubtful; see the notes after them.", "structure": {"cell": {"a": 4.545, "b": 20.228, "c": 14.189}, "sites": [["Ba", "4a", 0, 0.1191, 0], ["Ba", "4a", 0, 0.1304, 0.3663], ["Y", "4a", 0, 0.2088, 0.6642], ["In", "4a", 0, 0.444, 0.249], ["Te", "4a", 0, 0.049, 0.6316], ["Te", "4a", 0, 0.2922, 0.0207], ["Te", "4a", 0, 0.3097, 0.3174], ["Te", "4a", 0, 0.3563, 0.681], ["Te", "4a", 0, 0.4956, 0.921]], "relaxed_in": "r²SCAN+rVV10", "starting_structure": "a measured one from the Crystallography Open Database"}, "values": {"static_permittivity": 14.1, "electronic_permittivity": 7.56, "ionic_permittivity": 6.51, "refractive_index": 2.75, "principal_refractive_indices": [2.653, 2.773, 2.82], "birefringence": 0.167, "reflectance_below_the_gap": 0.218, "electronic_polarisability_Å3_per_formula_unit": 53.4, "static_permittivity_tensor": [[14.4, 0, 0], [0, 13.5, 0], [0, 0, 14.3]], "electronic_permittivity_tensor": [[7.95, 0, 0], [0, 7.04, 0], [0, 0, 7.69]], "born_charges_e": [{"site": "Ba1", "mean": 2.68, "tensor": [[2.49, 0, 0], [0, 2.67, 0.47], [0, 0.26, 2.88]]}, {"site": "Ba2", "mean": 2.84, "tensor": [[2.71, 0, 0], [0, 2.81, -0.53], [0, -0.04, 3.01]]}, {"site": "Y", "mean": 3.5, "tensor": [[4.43, 0, 0], [0, 3.44, -0.27], [0, -0.25, 2.62]]}, {"site": "In", "mean": 2.67, "tensor": [[2.86, 0, 0], [0, 2.63, 0.2], [0, 0.34, 2.51]]}, {"site": "Te1", "mean": -2.0, "tensor": [[-2.62, 0, 0], [0, -1.94, 0.01], [0, 0.19, -1.46]]}, {"site": "Te2", "mean": -2.62, "tensor": [[-3.38, 0, 0], [0, -1.81, -0.06], [0, -0.01, -2.68]]}, {"site": "Te3", "mean": -2.43, "tensor": [[-2.53, 0, 0], [0, -2.57, 0], [0, -0.06, -2.18]]}, {"site": "Te4", "mean": -2.5, "tensor": [[-2.17, 0, 0], [0, -2.83, 0.01], [0, -0.09, -2.5]]}, {"site": "Te5", "mean": -2.13, "tensor": [[-1.8, 0, 0], [0, -2.4, 0.09], [0, 0.19, -2.2]]}], "infrared_active_frequencies_cm-1": [28, 34, 38, 44, 47, 48, 54, 57, 57, 59, 61, 61, 72, 74, 79, 82, 82, 86, 91, 91, 92, 96, 98, 102, 108, 109, 110, 114, 119, 123, 127, 127, 130, 133, 139, 154, 155, 157, 164, 177, 195, 201], "permittivity_that_each_adds": [0.41, 0.01, 0.0, 0.0, 0.13, 0.21, 0.04, 0.12, 0.03, 0.27, 0.25, 0.06, 0.0, 0.03, 0.01, 0.13, 0.0, 0.0, 0.05, 0.0, 0.18, 0.02, 0.09, 0.47, 0.61, 0.39, 0.3, 0.26, 0.01, 0.0, 0.02, 0.0, 1.26, 0.24, 0.04, 0.35, 0.01, 0.19, 0.18, 0.01, 0.13, 0.0], "other_optical_frequencies_cm-1": [38, 48, 50, 56, 84, 95, 100, 131, 157], "highest_polar_longitudinal_frequency_cm-1": 202}, "ground_state": {"method": "r²SCAN+rVV10", "program": "dft", "energy_above_hull_meV_per_atom": 0, "magnetic_order": "none"}, "notes_on_the_results": {"notes": ["The least direct gap is only 1.06 eV in r²SCAN+rVV10, whose gaps are usually too narrow, so the electronic permittivity and the figures that grow with it may be too large. In our tests r²SCAN's ε∞ was 7% above measurement in GaAs, but 29% in Cu₂O, whose band edge has d states.", "Of the 6.51 that the ions add to the mean permittivity, 1.26 comes from the vibration at 130 cm⁻¹ (kinetic energy 59% Y and 39% Te) and 0.61 from that at 108 cm⁻¹ (65% Te and 32% Ba). The lowest vibration that adds 0.1 or more is at 28 cm⁻¹ (61% Te and 24% Ba), and adds 0.41. The polar vibrations' mean frequency, weighted by what each adds and taken over inverse squares, is 71 cm⁻¹.", "The lowest optical vibration's kinetic energy is 61% Te and 24% Ba, and the highest one's 61% In and 36% Te."]}, "run_times": {"this_property": ["r²SCAN+rVV10 finite-difference Γ-point phonons with their ground state (18 atoms, 40 k-points): 9.2 min on 16 vCPUs (Intel Xeon).", "r²SCAN DFPT permittivity and Born charges with their ground state (18 atoms, 40 k-points, 360-point k-mesh for the density and further k-points of its own for the field's response): 3.8 min on 16 vCPUs (AMD EPYC).", "Together these used 3.5 vCPU-hours."]}}